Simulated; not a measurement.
{"formula": "ZnGa2O4", "space_group": "Imma", "property": "lattice thermal conductivity", "of": {"temperature_K": 300}, "method": {"name": "the phonons' Boltzmann equation with three-phonon, four-phonon and isotope scattering, and wave-like tunnelling between branches, on forces from r²SCAN", "program": "The DFT code, phono3py 4.13 and FourPhonon 1.3, with our own scripts for the force constants", "known_error": "In our test of r²SCAN near 300 K on 44 crystals that are bonded in three dimensions, it lay typically 13% above single crystals' measured values and 50% above polycrystals', and one in ten was off by a factor of 2."}, "notes": ["The crystal is taken as perfectly ordered, and any mixing of its elements on one kind of site, as in a solid solution, would usually lower the conductivity, and greatly if their masses differ widely.", "The conductivity is a mean over directions, for the perfect lattice as it is at 0 K, whether or not that survives to this temperature.", "The force constants were fitted to the forces in 100 randomly displaced supercells, with Born charges found by perturbation theory with r²SCAN.", "The strongest bonds set the cubic forces' share, which says little of a loosely held atom.", "The carriers' medians are weighted by the heat that each mode carries, and that of the free path needn't be the product of the other two. These medians follow whichever modes still carry the heat, so more scattering can raise them.", "Branches are counted from the lowest at each wavevector.", "The phonons' mesh has 630 wavevectors, and a listed mode's share of the heat is that of all its equivalent wavevectors together. The modes nearest Γ also stand for the longer waves that the mesh misses, so their shares, and those of the lowest frequencies, depend on the mesh.", "Tunnelling between branches is in the conductivity, and is left out of the shares of the heat and of the medians. Tunnelling isn't calculated again for any figure in grains, with one isotope or without four-phonon scattering.", "The grains' walls are taken to scatter every phonon.", "Wavevectors q are in the reciprocal axes of the conventional cell.", "The remaining notes are on the crystal's structure and ground state.", "The gap of an oxide of Zn, Cd, In or tetravalent Sn in r²SCAN is often half the real one."], "values": {"conductivity_W_per_m_K": 20, "conductivity_by_axis_W_per_m_K": {"a": 20, "b": 21, "c": 19}, "isotopically_pure_conductivity_W_per_m_K": 20, "conductivity_in_100_nm_grains_W_per_m_K": 8.4, "lattice_thermal_diffusivity_mm2_per_s": 6.5, "isochoric_heat_capacity_MJ_per_m3_K": 3.08, "heat_carriers": {"median_free_path_nm": 190, "median_speed_km_per_s": 4.0, "median_lifetime_ps": 39, "percent_of_heat_capacity_that_carries_half_the_heat": 0.35}, "frequency_below_which_heat_is_carried_cm-1": {"50%": 67, "90%": 166}, "percent_of_heat_by_frequency_cm-1": {"0 to 50": 33, "50 to 75": 24, "75 to 100": 21, "100 to 125": 6, "125 to 150": 4, "150 to 175": 2, "175 to 200": 1, "200 to 225": 2, "225 to 250": 1, "over 250": 5}, "percent_of_heat_by_branch": {"1": 22, "2": 39, "3": 23, "4": 2, "5": 2, "6": 1, "7 to 42": 11}, "modes_that_carry_the_most_heat": [{"branch": 3, "at": "q = (1/9, 0, 0)", "equivalent_wavevectors": 2, "frequency_cm-1": 46, "speed_km_per_s": 7.1, "lifetime_ps": 150, "percent_of_heat": 5.0}, {"branch": 2, "at": "q = (1/9, 0, 0)", "equivalent_wavevectors": 2, "frequency_cm-1": 27, "speed_km_per_s": 4.2, "lifetime_ps": 350, "percent_of_heat": 4.2}, {"branch": 2, "at": "q = (0, 1/7, 0)", "equivalent_wavevectors": 2, "frequency_cm-1": 35, "speed_km_per_s": 4.3, "lifetime_ps": 220, "percent_of_heat": 3.8}, {"branch": 2, "at": "q = (1/9, 1/7, 0)", "equivalent_wavevectors": 4, "frequency_cm-1": 44, "speed_km_per_s": 4.1, "lifetime_ps": 130, "percent_of_heat": 3.3}, {"branch": 2, "at": "q = (1/9, 1/7, 1/5)", "equivalent_wavevectors": 8, "frequency_cm-1": 54, "speed_km_per_s": 4.0, "lifetime_ps": 74, "percent_of_heat": 3.2}, {"branch": 2, "at": "q = (0, 0, 1/5)", "equivalent_wavevectors": 2, "frequency_cm-1": 34, "speed_km_per_s": 4.2, "lifetime_ps": 190, "percent_of_heat": 3.2}, {"branch": 3, "at": "q = (0, 1/7, 1/5)", "equivalent_wavevectors": 4, "frequency_cm-1": 85, "speed_km_per_s": 7.3, "lifetime_ps": 38, "percent_of_heat": 3.1}, {"branch": 1, "at": "q = (1/9, 1/7, 0)", "equivalent_wavevectors": 4, "frequency_cm-1": 42, "speed_km_per_s": 4.1, "lifetime_ps": 130, "percent_of_heat": 3.1}], "heat_capacity_weighted_anharmonic_linewidth_percent_of_frequency": 1.7, "cubic_forces_at_classical_thermal_displacements_percent_of_harmonic": 16, "four_phonon_percent_of_heat_carrying_phonons_scattering": 6, "tunnelling_percent_of_conductivity": 2}, "measured": ["Measured on Zn(GaO2)2 (Fd-3m): thermal conductivity 22.9 W/(m K) (single crystal, 295 K, 2-omega method).", "Measured on ZnGa2O4 (spinel, Fd-3m): thermal conductivity 22.13 W/(m K) (single crystal, 298 K).", "Measured on ZnGa2O4 (spinel, Fd-3m): thermal conductivity 22.1 W/(m K) (single crystal, 298 K).", "Measured on Zn(GaO2)2 (Fd-3m): thermal conductivity 22.1 W/(m K) (single crystal, 295 K, laser flash diffusivity)."], "structure": {"cell": {"a": 5.811, "b": 5.934, "c": 8.328}, "sites": [["Zn", "4c", 0.25, 0.25, 0.25], ["Ga", "4a", 0, 0, 0], ["Ga", "4e", 0, 0.25, 0.6347], ["O", "8h", 0, 0.005, 0.2354], ["O", "8i", 0.2352, 0.25, 0.9979]], "relaxed_in": "r²SCAN", "starting_structure": "a guess, made by putting other elements into another crystal's structure, and relaxing or resizing it with learned potentials"}, "ground_state": {"method": "r²SCAN", "program": "dft", "energy_above_hull_meV_per_atom": 57, "magnetic_order": "none"}, "notes_on_the_results": {"notes": ["The conductivity would be 6% higher without four-phonon scattering, and unchanged in the relaxation-time approximation.", "Our own correction for the longest sound waves, which phono3py's mesh samples poorly, gives 18% of the conductivity.", "A separate calculation of its harmonic spectrum, by frozen waves, found no imaginary mode at its own wavevectors.", "The remaining notes are on the crystal's structure and ground state.", "The crystal lies 57 meV per atom above another structure of this formula, one from the Materials Project in space group Fd-3m."]}, "run_times": {"this_property": ["Drawing of randomly displaced supercells: 2 s on 4 vCPUs (AMD EPYC).", "r²SCAN single point, 36 runs: from 9 s (42 atoms, 6 k-points) to 25 s (56 atoms, 2×2×2 k-mesh) on 4 vCPUs (AMD EPYC), summing to 10 min.", "r²SCAN single point, 68 runs: from 7 s (70 atoms, 6 k-points) to 14 s (70 atoms, 9 k-points) on 16 vCPUs (AMD EPYC), summing to 11 min.", "r²SCAN DFPT permittivity and Born charges with their ground state (14 atoms, 5×5×5 k-mesh, 5×5×5 k-mesh for the density and further k-points of its own for the field's response): 24 s on 16 vCPUs (AMD EPYC).", "phono3py and FourPhonon, phonon Boltzmann transport with three-phonon scattering and randomly sampled four-phonon processes, after a fit of force constants to given forces (14 atoms, 630 three-phonon q-points): 5.2 min on 16 vCPUs (AMD EPYC).", "Together these used 5.2 vCPU-hours."]}}